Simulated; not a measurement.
{"formula": "BaSi7P10", "space_group": "P1", "property": "Seebeck coefficient against doping and temperature", "of": {"carriers": "electrons"}, "method": {"name": "Boltzmann equation at a constant relaxation time, on HSE06's bands with spin–orbit coupling, as our own script fitted them to its levels and r²SCAN's", "program": "The DFT code and BoltzTraP2 26.3.1"}, "notes": ["BoltzTraP2 interpolated the bands from 401 k-points that symmetry leaves distinct, and misses further points near the edges by about 1 meV.", "Each mass is that of one parabolic band with as many electrons and the same conductivity or Seebeck coefficient.", "The values without an axis are for grains of all orientations side by side. In so low a symmetry the axes are the conductivity's principal ones, which are found anew at each doping and temperature.", "While one sign of carrier conducts, the coefficient depends on how the relaxation time changes with energy, and not on its length. The second set of values has scattering in proportion to the density of states, which in doped crystals missed measurements by more, nearly always falling short, and sometimes had the wrong sign.", "Doping only moves the Fermi level in the static crystal's bands, which is crude at 10²¹ per cm³. Phonon drag and polarons are left out, and whether the crystal can be so doped or so heated isn't calculated."], "caution": "Some of these results are doubtful; see the notes after them.", "structure": {"cell": {"a": 6.218, "b": 8.157, "c": 8.203, "alpha": 106.8, "beta": 98.75, "gamma": 105.32}, "sites": [["Ba", "1a", -0.002, 0.0011, 0.0004], ["Si", "1a", 0.0407, 0.825, 0.4482], ["Si", "1a", 0.2354, 0.586, 0.0878], ["Si", "1a", 0.4145, 0.2986, 0.7394], ["Si", "1a", 0.4861, 0.6427, 0.5236], ["Si", "1a", 0.5692, 0.0114, 0.3634], ["Si", "1a", 0.6651, 0.3833, 0.1722], ["Si", "1a", 0.9463, 0.4645, 0.6196], ["P", "1a", 0.1008, 0.3566, 0.8182], ["P", "1a", 0.2087, 0.7265, 0.6459], ["P", "1a", 0.2784, 0.092, 0.4575], ["P", "1a", 0.3527, 0.4327, 0.2535], ["P", "1a", 0.4493, 0.8453, 0.0837], ["P", "1a", 0.5436, 0.1678, 0.9136], ["P", "1a", 0.6659, 0.554, 0.7262], ["P", "1a", 0.7554, 0.9069, 0.5576], ["P", "1a", 0.8352, 0.255, 0.3486], ["P", "1a", 0.9178, 0.6393, 0.1659]], "relaxed_in": "r²SCAN", "starting_structure": "a calculated one from the Open Quantum Materials Database"}, "values": {"net_doping_per_cm3": [1e+18, 1e+19, 1e+20, 1e+21], "seebeck_coefficient_microvolt_per_K": {"300 K": [-411, -226, -108, -34], "600 K": [-548, -354, -187, -69], "900 K": [-625, -429, -244, -97]}, "seebeck_coefficient_with_scattering_by_density_of_states_microvolt_per_K": {"300 K": [-339, -153, -33, -5], "600 K": [-441, -248, -89, -15], "900 K": [-514, -318, -141, -31]}, "seebeck_coefficient_by_axis_microvolt_per_K": {"best conducting": {"300 K": [-404, -217, -95, -33], "600 K": [-532, -338, -173, -65], "900 K": [-609, -413, -231, -90]}, "second": {"300 K": [-404, -218, -104, -35], "600 K": [-540, -347, -183, -76], "900 K": [-620, -424, -240, -110]}, "third": {"300 K": [-468, -286, -146, -34], "600 K": [-608, -411, -221, -68], "900 K": [-665, -468, -273, -93]}}, "conductivity_over_relaxation_time_1e18_per_ohm_m_s": {"300 K": [0.075, 0.74, 6.8, 49], "600 K": [0.067, 0.67, 6.3, 47], "900 K": [0.06, 0.59, 5.7, 43]}, "conductivity_over_relaxation_time_by_axis_1e18_per_ohm_m_s": {"best conducting": {"300 K": [0.12, 1.2, 9.9, 61], "600 K": [0.1, 1.0, 8.8, 58], "900 K": [0.083, 0.82, 7.6, 53]}, "second": {"300 K": [0.076, 0.74, 6.3, 44], "600 K": [0.064, 0.63, 5.8, 41], "900 K": [0.055, 0.55, 5.2, 39]}, "third": {"300 K": [0.024, 0.25, 4.1, 41], "600 K": [0.037, 0.37, 4.3, 40], "900 K": [0.041, 0.41, 4.2, 38]}}, "undoped_seebeck_coefficient_microvolt_per_K": {"900 K": -590}, "undoped_seebeck_coefficient_with_scattering_by_density_of_states_microvolt_per_K": {"900 K": -749}, "undoped_seebeck_coefficient_by_axis_microvolt_per_K": {"best conducting": {"900 K": -567}, "second": {"900 K": -613}, "third": {"900 K": -609}}, "undoped_conductivity_over_relaxation_time_1e18_per_ohm_m_s": {"900 K": 0.0021}, "undoped_conductivity_over_relaxation_time_by_axis_1e18_per_ohm_m_s": {"best conducting": {"900 K": 0.003}, "second": {"900 K": 0.0018}, "third": {"900 K": 0.0016}}, "undoped_carriers_of_each_sign_per_cm3": {"900 K": 3e+16}, "fermi_level_above_the_conduction_band_bottom_eV": {"300 K": [-0.05, 0.01, 0.12, 0.36], "600 K": [-0.18, -0.06, 0.09, 0.34], "900 K": [-0.34, -0.16, 0.04, 0.32]}, "conductivity_mass_in_electron_masses": {"300 K": [0.38, 0.38, 0.42, 0.58], "600 K": [0.42, 0.42, 0.45, 0.61], "900 K": [0.47, 0.48, 0.5, 0.65]}, "seebeck_mass_in_electron_masses": {"300 K": [0.53, 0.55, 0.85, 1.1], "600 K": [0.76, 0.78, 0.92, 1.2], "900 K": [0.93, 0.94, 1.0, 1.2]}, "highest_power_factor_over_relaxation_time_1e10_W_per_m_K2_s": {"300 K": 8.7, "600 K": 27, "900 K": 46}, "doping_at_that_power_factor_per_cm3": {"300 K": 2e+20, "600 K": 3e+20, "900 K": 5e+20}, "seebeck_coefficient_at_that_power_factor_microvolt_per_K": {"300 K": -81, "600 K": -119, "900 K": -140}, "with_a_coefficient_of_at_least_100_microvolt_per_K": {"highest_power_factor_over_relaxation_time_1e10_W_per_m_K2_s": {"300 K": 8.3}, "doping_at_that_power_factor_per_cm3": {"300 K": 1e+20}, "seebeck_coefficient_at_that_power_factor_microvolt_per_K": {"300 K": -101}}, "gap_of_these_bands_eV": 1.38}, "ground_state": {"method": "r²SCAN", "program": "dft", "energy_above_hull_meV_per_atom": 0, "magnetic_order": "none"}, "notes_on_the_results": {"notes": ["The bands are r²SCAN's, corrected by a fit to HSE06's own levels at 47 k-points. Near the edges the fit misses a point that is left out of it by about 2 meV, on average.", "The bands have a gap of 1.38 eV, against a gap of 1.01 eV in r²SCAN with spin–orbit coupling.", "Within 0.3 eV of their bottom, the conduction bands have minima at the zone-boundary point k = (0, 0, 0.5) (one valley), at the zone-boundary point k = (0.5, −0.5, 0) (one valley, 0.10 eV higher) and at the zone-boundary point k = (0.5, −0.5, 0.5) (one valley, 0.11 eV higher). Here k is in the reciprocal axes of the conventional cell. Valleys with a barrier of under 15 meV between them count as one.", "The undoped values hang on the gap, and the coefficient above all on the assumption that electrons and holes have the same relaxation time. At 900 K they hold only for a perfect crystal, since a real one's defects can outnumber so few carriers. At 300 and 600 K the gap is too wide for the sums to give them.", "The highest power factor is sought among the dopings of 10¹⁷ to 10²¹ per cm³ that give the coefficient the carriers' own sign, and leave the Fermi level within 0.5 eV of the gap. At 300 K its coefficient is under 100 μV/K in size, so the carriers' own conduction of heat would leave a poor thermoelectric.", "The remaining notes are on the crystal's structure and ground state.", "At its size, the gap in r²SCAN is typically 20 to 40% too narrow, by our tests, and can be under half the real one."], "on_the_method": {"known_error": "In our only tests with gaps over 1 eV in r²SCAN, on three oxides and TiCoSb, whose gaps reach 2.2 eV, it fell short of all 14 measured coefficients, typically by a third."}}, "run_times": {"this_property": ["r²SCAN+SOC single point with band energies, 6 runs (18 atoms, 36 k-points): from 24 s (bands at 7 k-points) to 94 s (bands at 92 k-points) on 16 vCPUs (AMD EPYC), summing to 7.3 min.", "Gaussian-process model of a hybrid's correction to the bands, 3 runs: 3 to 4 s each on 4 vCPUs (AMD EPYC), summing to 11 s.", "HSE06+SOC single point with band energies, 2 runs (18 atoms, 12 k-points, light settings): 6.8 min (bands at 18 k-points) and 8.1 min (bands at 22 k-points) on 16 vCPUs (AMD EPYC).", "BoltzTraP2, band interpolation and Boltzmann transport (18 atoms, 20 bands, 401 irreducible k-points): 7 s on 4 vCPUs (AMD EPYC).", "BoltzTraP2, band interpolation and search for valleys (18 atoms, 20 bands, 401 irreducible k-points): 4 s on 4 vCPUs (AMD EPYC).", "Together these used 5.9 vCPU-hours."]}}